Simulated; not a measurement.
{"formula": "ZrPd14Au", "space_group": "P4/mmm", "property": "electric field gradients and quadrupole couplings", "method": {"name": "r²SCAN", "program": "our DFT code", "known_error": "These runs use's own PAW data, which differ from the ground state's."}, "notes": ["The gradients are for atoms at rest. Vzz is the tensor's principal value of largest size. A coupling is the size of eQVzz/h, for the isotope's tabulated quadrupole moment Q (Stone, IAEA, INDC(NDS)-0833, 2021). A site's number counts its element's sites in the structure's order.", "Spin–orbit coupling is left out, which can move the gradients at and beside Au. In our tests it moved some heavy elements' by next to nothing, and Bi's in Bi₂Se₃ by over half."], "caution": "Some of these results are doubtful; see the notes after them.", "structure": {"cell": {"a": 5.593, "c": 7.856}, "sites": [["Zr", "1a", 0, 0, 0], ["Pd", "1b", 0, 0, 0.5], ["Pd", "1d", 0.5, 0.5, 0.5], ["Pd", "2e", 0, 0.5, 0.5], ["Pd", "2f", 0, 0.5, 0], ["Pd", "8r", 0.2479, 0.2479, 0.2506], ["Au", "1c", 0.5, 0.5, 0]], "relaxed_in": "r²SCAN", "starting_structure": "a calculated one from the Alexandria database"}, "values": {"sites": {"Zr": {"Vzz_1e21_V_per_m2": -2.6, "asymmetry": 0.0, "isotope": "91Zr", "quadrupole_coupling_size_MHz": 11.1, "highest_NQR_line_MHz": 3.33}, "Pd1": {"Vzz_1e21_V_per_m2": -2.75, "asymmetry": 0.0, "isotope": "105Pd", "quadrupole_coupling_size_MHz": 43.9, "highest_NQR_line_MHz": 13.2}, "Pd2": {"Vzz_1e21_V_per_m2": -3.62, "asymmetry": 0.0, "isotope": "105Pd", "quadrupole_coupling_size_MHz": 57.7, "highest_NQR_line_MHz": 17.3}, "Pd3": {"Vzz_1e21_V_per_m2": 0.9, "asymmetry": 0.41, "isotope": "105Pd", "quadrupole_coupling_size_MHz": 14.4, "highest_NQR_line_MHz": 4.18}, "Pd4": {"Vzz_1e21_V_per_m2": 10.2, "asymmetry": 0.05, "isotope": "105Pd", "quadrupole_coupling_size_MHz": 163, "highest_NQR_line_MHz": 48.9}, "Pd5": {"Vzz_1e21_V_per_m2": 4.12, "asymmetry": 0.14, "isotope": "105Pd", "quadrupole_coupling_size_MHz": 65.8, "highest_NQR_line_MHz": 19.7}, "Au": {"Vzz_1e21_V_per_m2": 2.53, "asymmetry": 0.0, "Vzz_axis": "along c", "isotope": "197Au", "quadrupole_coupling_size_MHz": 33.5, "highest_NQR_line_MHz": 16.8}}}, "ground_state": {"method": "r²SCAN", "program": "our DFT code", "energy_above_hull_meV_per_atom": 16, "magnetic_order": "none"}, "notes_on_the_results": {"notes": ["By Löwdin's projections in our DFT code, Au's d orbitals hold 9.69 electrons, and dxy + dx²−y² − (dxz + dyz)/2 − dz² is 0.00, with z along the axis of Vzz. These counts move charge from anions to cations, so they compare only between sites with like neighbours, and to about 0.03 electron. A positive imbalance makes Vzz more positive, but uneven p orbitals, which aren't counted, often outweigh it.", "The gradient at Pd1, Pd2, Pd3, Pd4 and Pd5 is what is left of large parts that cancel. In our repeats of gradients over 0.3 × 10²¹ V/m² that passed our other checks, our DFT code's and VASP's sizes differed by over a quarter at 3 of 36 sites of Pd.", "The gradient at Au is less sure than the known error says. Those of linear gold(I) were 11 to 38% too small, and those of square-planar gold(III) up to 1.9 mm/s off, most of all where the measured one is near zero.", "At Zr, Pd1, Pd2, Pd3, Pd4 and Pd5, a coarser mesh of k-points may change the gradient by up to a quarter, or by 0.04 × 10²¹ V/m² where it is small."]}, "run_times": {"this_property": ["Our DFT code, r²SCAN single point with electric field gradients (16 atoms, 768 k-points): 3.0 min on 4 vCPUs (Intel Xeon).", "Our DFT code, r²SCAN single point with electric field gradients on a coarser k-mesh as a check (16 atoms, 392 k-points): 48 s on 4 vCPUs (Intel Xeon).", "Our DFT code, r²SCAN single point (16 atoms, 864 k-points): 20 s on 16 vCPUs (AMD EPYC).", "Together these used 21 vCPU-minutes."]}}